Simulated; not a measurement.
{"formula": "CsB3O5", "space_group": "P2_12_12_1", "property": "the gap in a hybrid whose exact exchange follows the crystal's screening at every distance", "method": {"name": "a range-separated dielectric-dependent hybrid, starting from the crystal as relaxed in r²SCAN", "program": "dft", "run_in": "DD-RSH-CAM with spin–orbit coupling", "in_general": "DD-RSH-CAM (Chen et al., 2018, Phys. Rev. Materials 2, 073803) has full exact exchange at short range, and at long range a share 1/ε∞, by r²SCAN. Elements beyond Ni bring spin–orbit coupling, except beside some lanthanides. Zero-point motion is omitted. On 37 semiconductors without O or Cu, at measured cells, its mean error was 0.16 eV, and plain HSE06's 0.22. Many oxides' gaps are 0.5 to 1 eV too wide. The DFT code gives the permittivity, the screening and the levels. Our own scripts fit the range, and find the band edges, taking levels between the k-mesh's points from a like hybrid of shorter range.", "caveats": ["DD-RSH-CAM tends to overestimate gaps over 10 eV. In our tests four that it put at 13.7 to 23.7 eV were 0.6 to 2.1 eV too wide, with zero-point motion allowed for."]}, "notes": ["The DFT code calculated the crystal as relaxed in r²SCAN, with no atom moved, and made its orbitals self-consistent in the dielectric-dependent hybrid DD-RSH-CAM. Here its share of exact exchange falls from 100% at short range to 41.0% at long range, and the rest is PBE's. The share is half way down when two electrons are 0.35 Å apart.", "DD-RSH-CAM tends to overestimate gaps over 10 eV. In our tests four that it put at 13.7 to 23.7 eV were 0.6 to 2.1 eV too wide, with zero-point motion allowed for."], "structure": {"cell": {"a": 6.047, "b": 8.48, "c": 9.599}, "sites": [["Cs", "4a", 0.0072, 0.2359, 0.1326], ["B", "4a", 0.0306, 0.9255, 0.8038], ["B", "4a", 0.071, 0.1472, 0.6445], ["B", "4a", 0.2364, 0.6275, 0.033], ["O", "4a", 0.0447, 0.7697, 0.7745], ["O", "4a", 0.0891, 0.5619, 0.944], ["O", "4a", 0.1277, 0.4804, 0.6026], ["O", "4a", 0.1682, 0.03, 0.7387], ["O", "4a", 0.2502, 0.2159, 0.5608]], "relaxed_in": "r²SCAN", "starting_structure": "a measured one from the Crystallography Open Database"}, "values": {"band_gap_by_DD-RSH-CAM_in_eV": 10.03, "excess_of_the_least_direct_gap_over_the_band_gap_by_DD-RSH-CAM_in_eV": 0.04, "electronic_permittivity_by_r²SCAN": 2.44, "inverse_range_of_the_screening_in_Å⁻¹": 1.38}, "notes_on_the_results": {"notes": ["The share at long range is the inverse of the electronic permittivity, which by perturbation theory in r²SCAN is 2.44, the mean of the principal values 2.38, 2.42 and 2.52.", "The inverse range, μ = 1.38 Å⁻¹, is fitted to the screening, as calculated at 2046 wavevectors in the random-phase approximation on r²SCAN's bands.", "Band gap in DD-RSH-CAM, with spin–orbit coupling: 10.03 eV, indirect, from the zone-boundary point k = (0, 0.5, 0) to Γ. The least direct gap is 10.08 eV, at Γ. Without the coupling the band gap is 10.04 eV. Here k is in the reciprocal axes of the conventional cell."]}, "run_times": {"this_calculation": ["r²SCAN DFPT permittivity and Born charges with their ground state (36 atoms, 24 k-points, further k-points of its own for the field's response): 25 s on 16 vCPUs (AMD EPYC).", "RPA@r²SCAN dielectric matrix at one q-point with its ground state (36 atoms, 2 k-points, 2,054 empty bands, 150 eV screening cutoff): 75 s on 16 vCPUs (AMD EPYC).", "DD-RSH-CAM single point (36 atoms, 12 k-points): 1.8 min on 16 vCPUs (Intel Xeon).", "DD-RSH-CAM's screened stand-in single point with band energies (36 atoms, 12 k-points, bands at 7 k-points): 2.5 min on 16 vCPUs (AMD EPYC).", "r²SCAN+SOC single point with band energies (36 atoms, 12 k-points, with a search for the band edges over many further k-points): 38 s on 16 vCPUs (AMD EPYC).", "DD-RSH-CAM+SOC single point (36 atoms, 12 k-points): 25 min on 16 vCPUs (AMD EPYC).", "DD-RSH-CAM's screened stand-in+SOC single point with band energies (36 atoms, 12 k-points, bands at 1 k-point): 12 min on 32 vCPUs (Intel Xeon).", "Together these used 15 vCPU-hours."]}}